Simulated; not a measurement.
{"formula": "Rh2O3", "space_group": "R-3c", "property": "relaxed structure and ground state", "method": {"name": "AM05", "program": "VASP 6.6.1", "in_general": "The crystal is relaxed with density functional theory in VASP, a plane-wave PAW code, using AM05, a GGA functional, with spin. DFT starts from a learned potential's guess (PET-MAD or PET-OMat) where that lies near the starting structure, and from the starting structure too where the guess goes far. A few collinear magnetic orders are tried wherever a moment survives, and the relaxation keeps the starting symmetry unless such an order lowers it. All this is at 0 K, for perfectly ordered crystals, without zero-point energy, spin–orbit coupling, a Hubbard U or long-range dispersion forces. VASP gives the energies, forces and stresses, and our own optimiser moves the atoms and the cell, with the stress corrected for the finite cutoff."}, "values": {"volume_Å3_per_atom": 10.41, "density_g_per_cm3": 8.1, "band_gap_eV": 0.61, "least_direct_gap_eV": 0.85, "magnetic_order": "none"}, "structure": {"cell": {"a": 5.103, "c": 13.849}, "sites": [["Rh", "12c", 0, 0, 0.1509], ["O", "18e", 0.2999, 0, 0.25]], "relaxed_in": "AM05", "starting_structure": "a calculated one from the Materials Project", "before_relaxation": {"space_group": "R-3c", "cell": {"a": 5.143, "c": 13.887}, "sites": [["Rh", "12c", 0, 0, 0.1508], ["O", "18e", 0.2999, 0, 0.25]]}}, "notes_on_the_results": {"notes": ["Relaxed Rh₂O₃: space group R-3c, 10 atoms in the primitive cell, 10.41 Å³ per atom, 8.10 g/cm³", "Neighbours: Rh has 6 O (3 at 2.02 and 3 at 2.06 Å) [RhO₆ octahedron, angles 80 to 100°]. O has 4 Rh (2 at 2.02 and 2 at 2.06 Å). The shortest Rh–Rh distance is 2.74 Å.", "Elemental O couldn't be calculated in AM05, so there is no formation energy.", "Magnetism: no moments survive from a start with parallel spins.", "Band gap (AM05): 0.61 eV, indirect, from Γ to a point near k = (0.09, 0.45, 1). The least direct gap is 0.85 eV, at a point near k = (0, 0.15, 0.12). Here k is in the reciprocal axes of the conventional cell."]}, "run_times": {"this_calculation": ["VASP, AM05 single point, 2 runs (10 atoms): 27 s (6×6×6 k-mesh) and 30 s (4×4×4 k-mesh, spin-polarised, light settings) on 16 vCPUs (Intel Xeon).", "The learned potential PET-OMat, finite-difference Hessian to precondition DFT's relaxation (10 atoms): 8 s on 4 vCPUs (Intel Xeon).", "VASP, AM05 relaxation (10 atoms, 108 k-points, 3 steps): 60 s on 16 vCPUs (Intel Xeon).", "VASP, AM05 single point with band energies (10 atoms, 6×6×6 k-mesh, bands at 190 k-points): 82 s on 16 vCPUs (Intel Xeon).", "Together these used 54 vCPU-minutes."]}}